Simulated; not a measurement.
{"formula": "Tl4VBr7", "space_group": "C2/m", "property": "effective masses", "method": {"name": "r²SCAN+U+rVV10 without spin–orbit coupling or phonons, as the bare bands' conductivity masses, averaged over each edge's carriers at 300 K", "program": "The DFT code and BoltzTraP2 26.3.1"}, "notes": ["A carrier's mass is the harmonic mean over directions.", "The distance to the next band is the least at one k-point, among the states within 0.1 eV of the edge.", "The moments are held in their order, which a real crystal may have lost at 300 K. Another order, even of nearly the same energy, can halve or double a heavy mass.", "Values are capped at 50 mₑ. A heavier mass is only rough, and the interpolation's noise can make it far too light.", "These masses can depend strongly on the U, and with the same U two codes differed by a quarter in one of our tests. Real carriers in such a crystal may hop as small polarons, which are left out.", "The remaining notes are on the crystal's structure and ground state.", "In our tests on five chlorides and bromides, the gap in r²SCAN with a U was up to 1.5 eV too narrow.", "r²SCAN+U+rVV10 can choose the wrong magnetic order, or give one to a crystal that really has none."], "caution": "Some of these results are doubtful; see the notes after them.", "structure": {"cell": {"a": 20.586, "b": 5.215, "c": 7.407, "beta": 104.77}, "sites": [["Tl", "4i", 0.3178, 0, 0.7633], ["Tl", "4i", 0.4232, 0, 0.3575], ["V", "2a", 0, 0, 0], ["Br", "2b", 0, 0.5, 0], ["Br", "4i", 0.0669, 0, 0.3372], ["Br", "4i", 0.1099, 0, 0.9062], ["Br", "4i", 0.2749, 0, 0.3109]], "relaxed_in": "r²SCAN+U+rVV10 (U = 1 eV on V)", "starting_structure": "a calculated one from the Alexandria database"}, "values": {"electron_mass_mₑ": 26, "electron_masses_by_direction_mₑ": {"along c": 13, "along b": 38, "normal to the bc plane": "over 50"}, "electron_density_of_states_mass_mₑ": 9.6, "effective_density_of_conduction_states_at_300_K_per_cm3": 7.5e+20, "distance_to_the_next_conduction_band_of_its_spin_eV": 0.97, "hole_mass_mₑ": 1.1, "hole_masses_by_direction_mₑ": {"at 9° from the normal to the ab plane": 0.94, "along b": 1.0, "at 9° from a": 1.7}, "hole_density_of_states_mass_mₑ": 1.7, "effective_density_of_valence_states_at_300_K_per_cm3": 5.5e+19, "distance_to_the_next_valence_band_of_its_spin_eV": 0.21}, "ground_state": {"method": "r²SCAN+U+rVV10", "program": "dft", "energy_above_hull_meV_per_atom": 39, "magnetic_order": "antiferromagnetic"}, "notes_on_the_results": {"notes": ["Electrons: 12.6 mₑ along c, 38.0 along b and 120 normal to the bc plane, with a harmonic mean of 26.2. Their density-of-states mass, with all bands and valleys, is 9.59 mₑ. At the edge's own wavevector, the next band of its spin lies 1.02 eV higher. Among the states within 0.1 eV of the edge, that vertical distance falls to about 0.97 eV.", "The gap of these bands, 0.80 eV, is well under HSE06's, 1.61, but HSE06 can overstate the gaps of such compounds, so either may be the nearer.", "The magnetic cell is twice as large as the crystal's primitive cell. That folds the bands, so the next band can be the same one, brought from another wavevector."], "on_the_method": {"known_error": "We have no test on magnets or on bands as narrow as its electrons', whose masses depend strongly on the functional and the U, and whose real carriers often hop as small polarons."}}, "run_times": {"this_property": ["r²SCAN+U+rVV10 single point with band energies, 6 runs (24 atoms, 60 k-points, spin-polarised): from 57 s (bands at 2 k-points) to 3.6 min (bands at 266 k-points) on 16 vCPUs (Intel Xeon), summing to 16 min.", "BoltzTraP2, band interpolation and Boltzmann transport (24 atoms, 8 bands, 546 irreducible k-points): 5 s on 4 vCPUs (AMD EPYC).", "Together these used 4.4 vCPU-hours."]}}